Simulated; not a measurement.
{"formula": "LiErSeS", "space_group": "R3m", "property": "band gap", "method": {"name": "HSE06, without phonons or spin–orbit coupling", "program": "our DFT code", "known_error": "In our tests on six semiconductors with 4f electrons in the core, HSE06's gap was narrower than the measured one, mostly an edge of absorption, by 0.35 eV on average and by up to 0.6."}, "notes": ["Real 4f levels can lie within the gap, and absorb light below it.", "Coordinates of k are in the reciprocal axes of the conventional cell.", "The remaining notes are on the crystal's structure and ground state.", "Er is calculated as trivalent, with its 4f electrons held in the core, so their moment and levels are left out. Its PAW file is pslibrary's, regenerated with an added f projector that was set by agreement with VASP."], "values": {"band_gap_eV": 2.65, "gap_type": "indirect", "valence_top_at": "Γ", "conduction_bottom_at": "zone-boundary point k = (0, 0.5, 1)", "least_direct_gap_eV": 3.81, "least_direct_gap_at": "zone-boundary point k = (0, 0.5, 1)"}, "structure": {"cell": {"a": 3.942, "c": 18.945}, "sites": [["Li", "3a", 0, 0, 0], ["Er", "3a", 0, 0, 0.495], ["Se", "3a", 0, 0, 0.2494], ["S", "3a", 0, 0, 0.7505]], "relaxed_in": "r²SCAN", "starting_structure": "a calculated one from the Alexandria database"}, "ground_state": {"method": "r²SCAN", "program": "our DFT code", "energy_above_hull_meV_per_atom": 6, "band_gap_eV": 2.21, "magnetic_order_without_4f_moments": "none"}, "run_times": {"this_property": ["Our DFT code, HSE06 single point with band energies (4 atoms, 108 k-points, bands at 1 k-point): 22 s on 16 vCPUs (Intel Xeon)."]}}